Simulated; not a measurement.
{"formula": "K2TeOF4", "space_group": "Cmcm", "property": "lattice thermal conductivity", "of": {"temperature_K": 300}, "method": {"name": "harmonic phonons by finite displacements in r²SCAN", "program": "Our DFT code for the forces and phonopy 4.13 for the interpolation, with our own scripts for the force constants and sums", "known_error": "In our tests of r²SCAN, 11 of 136 crystals with a measured structure had an imaginary mode, and in 7 crystals whose lowest mode was at 20i to 73i cm⁻¹, VASP's lay within 9 cm⁻¹ of it."}, "notes": ["Wavevectors q are in the reciprocal axes of the conventional cell. After ≡ comes the shortest equivalent one.", "The values leave out spin–orbit coupling.", "The remaining notes are on the crystal's structure and ground state.", "The gap of a halide in r²SCAN is typically 25 to 35% too narrow, by our tests."], "values": {"conductivity_W_per_m_K": null}, "structure": {"cell": {"a": 6.257, "b": 13.48, "c": 6.638}, "sites": [["K", "4c", 0, 0.0616, 0.25], ["K", "4c", 0, 0.7463, 0.25], ["Te", "4c", 0, 0.3943, 0.25], ["O", "4c", 0, 0.2612, 0.25], ["F", "16h", 0.2401, 0.3892, 0.0346]], "relaxed_in": "r²SCAN", "starting_structure": "a calculated one from the Materials Project"}, "ground_state": {"method": "r²SCAN", "program": "our DFT code", "energy_above_hull_meV_per_atom": 9, "magnetic_order": "none"}, "notes_on_the_results": {"notes": ["No conductivity was calculated, since the Boltzmann equation needs every phonon to be real.", "There are imaginary modes at 6 of the 6 wavevectors that were calculated. The lowest calculated mode is 73i cm⁻¹ at the zone-boundary point q = (1, 0, 0) ≡ (0, 1, 0). It has 59% of its kinetic energy on F, 24% on O and 16% on K. O moves furthest. So the crystal would distort at 0 K, unless zero-point motion prevents it. Heat can make such a structure stable, which harmonic phonons can't show."]}, "run_times": {"this_property": ["Our DFT code, r²SCAN single point, 15 runs (16 atoms, 48 k-points): 13 to 23 s each on 4 vCPUs (AMD EPYC), summing to 5.0 min.", "Our DFT code, r²SCAN single point, 47 runs (32 atoms, 24 k-points): 10 to 19 s each on 16 vCPUs (AMD EPYC), summing to 11 min.", "Our DFT code, r²SCAN DFPT permittivity and Born charges with their ground state (16 atoms, 36 k-points, further k-points of its own for the field's response): 12 s on 16 vCPUs (AMD EPYC).", "phonopy, phonon spectrum and thermal properties from given force constants (16 atoms): 10 s on 4 vCPUs (Intel Xeon).", "phonopy, phonon density of states from given force constants (16 atoms): 4 s on 4 vCPUs (Intel Xeon).", "Together these used 3.4 vCPU-hours."]}}